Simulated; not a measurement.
{"material": "amorphous Hf₅₁Ta₄₉ oxide", "family": "amorphous high-κ oxides", "design": {"base": "Hf", "second": "Ta", "second_percent": 49, "third": null, "third_percent": 0, "fourth": null, "fourth_percent": 0, "nitrogen": 0}, "nominal_atomic_percent": {"Hf": 15.72, "O": 69.18, "Ta": 15.1}, "method": "One cell of this glass, which learned potentials quenched from the melt and DFT then relaxed. One cell's values scatter about the glass's. Springs kept the hot anions from pairing. So fast a quench leaves more disorder than a real glass has, and the composition may really crystallise or unmix. VASP then calculated the cells in r²SCAN+rVV10 at one k-point, without spin. A cell counts as relaxed if no force is over 0.15 eV/Å. A learned potential proposes how the ions follow a strain or a field, and directions in which it slides are pinned. That can leave one cell's modulus a fifth too high. The moduli are Voigt's averages, an upper bound. Neighbours are counted within 1.32 times the cation's usual distance to its three nearest anions, and their means are over the cations. The mean bond length averages each kind of bond's median. The formation energy is from the elements' crystals and molecules, whose runs had their own cutoff and k-meshes, with no correction. The electrons' responses are plain r²SCAN's. The spectrum is of independent electrons on a finer mesh, with the empty bands raised by HSE06's shift. Tauc's line is fitted where α is 30,000 to 200,000 per cm, and no gap is given where it ends well below the cells' lowest transitions. The index is at 633 nm, from ε∞ in a finite field, with that spectrum's dispersion.", "check_against_measurements": {"summary": "Against measurements on dense films and bulk glasses of oxides and oxynitrides, this method's mean error, and its root-mean-square error in a change, were: density 1% low and 5% (45 cases); Young's modulus 18% low and 21% (29 cases); index 1% high and 3% (34 cases); dielectric constant κ 3% low and 37% (76 cases); Tauc gap 13% low and 23% (31 cases, and 1 with no value). Over amorphous materials of all sorts, they were 1% high and 2% for 50 bond lengths, and 1% high and 13% for 53 coordination numbers. No formation energy or thermal conductivity was compared.", "properties": {"density": {"bar": "met", "least_change_taken_as_resolved": "12%"}, "Young's modulus": {"bar": "missed, with an error in a change of 21% (23% among films), against a bar of 11% and 64% for predicting no change", "least_change_taken_as_resolved": "26%"}, "refractive index": {"bar": "missed, with an error in a change of 4.1% among films, against a bar of 3.5% and 19% for predicting no change", "least_change_taken_as_resolved": "7%"}, "dielectric constant κ": {"bar": "missed, with an error in a change of 37% (45% among films), against a bar of 15% and 90% for predicting no change", "least_change_taken_as_resolved": "57%"}, "Tauc gap": {"bar": "missed, with an error in a change of 23%, against a bar of 9% and 39% for predicting no change", "least_change_taken_as_resolved": "26%"}, "mean bond length": {"bar": "missed, with an error in a change of 2.7% among films, against a bar of 2% and 22% for predicting no change", "least_change_taken_as_resolved": "4%"}, "mean coordination number": {"bar": "missed, with an error in a change of 13% (15% among films), against a bar of 10% and 69% for predicting no change", "least_change_taken_as_resolved": "17%"}}}, "atoms_in_the_cell": {"Hf": 16, "O": 72, "Ta": 16}, "density_g_per_cm3": 8.836, "youngs_modulus_gpa": 125.898, "mean_coordination": 6.344, "mean_bond_length_angstrom": 2.063, "formation_energy_ev_per_atom": -3.358, "static_dielectric_constant": 19.74, "refractive_index": 2.143, "tauc_gap_ev": 4.714, "bulk_modulus_gpa": 112.603, "shear_modulus_gpa": 47.919, "electronic_dielectric_constant": 4.425, "hse06_gap_between_levels_at_gamma_ev": 4.674, "failures": [], "structure_from_the_learned_potential": {"cubic_cell_side_angstrom": 10.944, "positions_angstrom": {"Hf": [[2.673, 1.089, 4.703], [9.991, 8.738, 3.082], [9.157, 10.363, 9.431], [6.634, 7.86, 7.293], [7.843, 10.7, 5.586], [6.67, 1.377, 8.595], [0.354, 6.833, 5.594], [6.882, 8.617, 2.704], [2.574, 9.681, 1.56], [0.785, 9.966, 6.425], [7.796, 1.259, 0.882], [3.725, 8.301, 4.582], [10.246, 4.885, 2.946], [5.234, 0.449, 2.92], [7.791, 2.67, 3.929], [4.399, 10.289, 7.316]], "O": [[3.835, 8.616, 0.228], [8.592, 1.751, 5.572], [5.582, 8.881, 8.935], [6.638, 0.895, 4.359], [9.165, 2.923, 1.063], [1.419, 8.269, 0.413], [9.978, 10.8, 5.777], [0.122, 8.189, 7.261], [7.249, 5.039, 10.404], [2.478, 6.724, 5.362], [2.44, 9.824, 7.936], [3.197, 4.822, 10.568], [9.34, 8.442, 1.163], [8.319, 8.684, 8.563], [5.929, 6.947, 3.525], [2.932, 8.185, 2.789], [2.522, 9.72, 5.304], [8.541, 0.708, 8.147], [5.116, 2.815, 9.896], [8.216, 6.39, 7.584], [10.608, 3.25, 6.578], [0.167, 8.621, 4.774], [2.145, 10.698, 10.582], [9.552, 5.433, 1.067], [7.723, 4.201, 5.727], [8.814, 3.946, 8.491], [6.392, 10.801, 7.105], [9.571, 0.29, 0.325], [0.537, 1.129, 3.731], [4.232, 2.125, 3.722], [3.9, 4.421, 6.081], [5.294, 9.483, 3.698], [0.093, 10.492, 8.548], [8.102, 4.619, 3.086], [3.995, 0.795, 6.105], [1.949, 3.001, 4.845], [8.365, 7.299, 3.31], [4.842, 8.518, 6.39], [4.439, 0.022, 0.802], [10.732, 5.819, 7.344], [9.885, 3.165, 4.038], [1.193, 1.001, 6.229], [2.294, 2.434, 9.831], [10.917, 6.932, 2.518], [10.523, 8.479, 9.835], [3.466, 4.857, 3.122], [1.204, 5.889, 0.182], [6.276, 6.21, 5.972], [10.893, 3.803, 10.165], [0.731, 5.193, 4.488], [5.947, 4.117, 4.164], [6.476, 8.225, 0.735], [6.381, 2.26, 2.148], [4.699, 0.452, 9.113], [3.678, 2.62, 1.185], [5.592, 5.019, 8.211], [2.252, 7.529, 9.058], [0.966, 1.887, 0.991], [3.146, 0.016, 3.021], [9.692, 6.162, 9.864], [8.878, 1.22, 2.72], [7.106, 10.823, 10.204], [4.757, 6.582, 10.134], [5.424, 4.719, 1.201], [0.874, 4.126, 1.99], [7.701, 2.418, 10.141], [7.657, 8.701, 5.937], [6.132, 2.633, 7.14], [0.423, 10.105, 2.111], [8.374, 9.749, 3.697], [9.391, 5.972, 5.126], [6.714, 10.559, 1.73]], "Ta": [[10.542, 1.785, 5.345], [10.677, 0.962, 1.925], [9.695, 7.292, 8.373], [10.522, 7.082, 0.552], [2.892, 6.854, 10.623], [1.408, 9.397, 9.477], [1.495, 3.788, 0.229], [7.382, 5.94, 4.283], [3.75, 1.579, 10.502], [5.4, 4.82, 10.186], [2.584, 4.726, 4.733], [5.735, 4.33, 6.497], [9.303, 4.557, 6.857], [8.946, 4.088, 10.508], [4.848, 3.602, 2.556], [5.603, 9.51, 10.714]]}}, "structure_relaxed_by_dft": {"cubic_cell_side_angstrom": 10.906, "positions_angstrom": {"Hf": [[2.649, 1.092, 4.68], [9.991, 8.758, 3.058], [9.109, 10.313, 9.416], [6.601, 7.806, 7.279], [7.821, 10.657, 5.563], [6.644, 1.372, 8.581], [0.357, 6.802, 5.592], [6.882, 8.569, 2.665], [2.5, 9.678, 1.565], [0.785, 9.927, 6.409], [7.752, 1.222, 0.912], [3.712, 8.257, 4.544], [10.216, 4.847, 2.939], [5.212, 0.43, 2.921], [7.737, 2.655, 3.943], [4.378, 10.258, 7.256]], "O": [[3.804, 8.615, 0.249], [8.552, 1.745, 5.576], [5.537, 8.857, 8.878], [6.587, 0.896, 4.365], [9.305, 2.802, 1.071], [1.386, 8.26, 0.399], [9.939, 10.752, 5.764], [0.106, 8.166, 7.249], [7.263, 5.0, 10.384], [2.473, 6.693, 5.347], [2.438, 9.781, 7.895], [3.204, 4.828, 10.493], [9.258, 8.399, 1.161], [8.26, 8.637, 8.556], [5.901, 6.917, 3.48], [2.886, 8.152, 2.757], [2.527, 9.688, 5.286], [8.518, 0.716, 8.139], [5.147, 2.799, 9.875], [8.188, 6.339, 7.55], [10.586, 3.238, 6.573], [0.171, 8.587, 4.765], [2.166, 10.679, 10.528], [9.513, 5.379, 1.07], [7.69, 4.191, 5.696], [8.802, 3.92, 8.482], [6.371, 10.789, 7.078], [9.53, 0.251, 0.346], [0.512, 1.127, 3.698], [4.174, 2.118, 3.66], [3.856, 4.374, 6.082], [5.283, 9.428, 3.672], [0.082, 10.453, 8.516], [8.059, 4.59, 3.063], [3.998, 0.822, 6.056], [1.879, 2.985, 4.821], [8.356, 7.278, 3.319], [4.839, 8.49, 6.336], [4.454, 0.071, 0.792], [10.699, 5.793, 7.336], [9.835, 3.157, 4.038], [1.195, 0.986, 6.214], [2.296, 2.458, 9.729], [10.864, 6.918, 2.517], [10.471, 8.448, 9.808], [3.456, 4.862, 3.115], [1.22, 5.872, 0.248], [6.245, 6.189, 5.93], [10.899, 3.797, 10.129], [0.724, 5.191, 4.453], [5.898, 4.08, 4.169], [6.475, 8.194, 0.688], [6.343, 2.256, 2.135], [4.672, 0.455, 9.054], [3.602, 2.678, 1.14], [5.575, 5.052, 8.178], [2.244, 7.496, 9.03], [1.025, 1.876, 0.949], [3.135, 10.899, 3.022], [9.679, 6.114, 9.837], [8.794, 1.217, 2.743], [7.073, 10.791, 10.179], [4.768, 6.594, 10.135], [5.407, 4.723, 1.195], [0.895, 4.089, 2.007], [7.721, 2.401, 10.153], [7.634, 8.662, 5.939], [6.131, 2.645, 7.138], [0.403, 10.113, 2.082], [8.349, 9.717, 3.688], [9.37, 5.935, 5.115], [6.695, 10.502, 1.739]], "Ta": [[10.506, 1.779, 5.339], [10.605, 1.073, 1.886], [9.653, 7.26, 8.356], [10.469, 7.049, 0.56], [2.886, 6.846, 10.61], [1.398, 9.362, 9.44], [1.552, 3.779, 0.235], [7.365, 5.921, 4.256], [3.721, 1.579, 10.436], [5.412, 4.825, 10.143], [2.56, 4.7, 4.717], [5.698, 4.318, 6.462], [9.266, 4.537, 6.83], [8.965, 4.025, 10.475], [4.824, 3.597, 2.537], [5.559, 9.474, 10.663]]}}, "run_times": ["melt and quench on the learned potential PET-MAD-S 1.6, 4 runs (104 atoms): 3,476 to 7,480 s each on 4 vCPUs (AMD EPYC, Intel Xeon).", "r²SCAN+rVV10 relaxation in VASP, 6 runs (97 to 104 atoms): 465 to 3,005 s each on 16 vCPUs (AMD EPYC, Intel Xeon).", "r²SCAN response to a field in VASP, 4 runs (97 to 104 atoms): 1,096 to 2,195 s each on 16 vCPUs (AMD EPYC, Intel Xeon).", "r²SCAN+rVV10 force constants in VASP, 4 runs (97 to 104 atoms): 610 to 1,033 s each on 16 vCPUs (AMD EPYC, Intel Xeon).", "r²SCAN+rVV10 elastic constants in VASP, 6 runs (97 to 104 atoms): 744 to 1,402 s each on 16 vCPUs (AMD EPYC, Intel Xeon).", "HSE06 levels in VASP, 4 runs (97 to 104 atoms): 183 to 385 s each on 16 vCPUs (AMD EPYC, Intel Xeon).", "r²SCAN optical spectrum in VASP, 4 runs (97 to 104 atoms): 571 to 793 s each on 16 vCPUs (AMD EPYC, Intel Xeon).", "melt and quench on the learned potential PET-MAD-S 1.6 (with VASP's single points, to correct its pressure), 2 runs (97 atoms): 3,775 to 5,157 s each on 4 vCPUs (AMD EPYC, Intel Xeon)."]}